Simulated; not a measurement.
{"formula": "RuSbTe", "space_group": "P2_1/c", "property": "phonon spectrum", "method": {"name": "harmonic phonons by finite displacements in r²SCAN", "program": "The DFT code for the forces and phonopy 4.13 for the interpolation, with our own scripts for the force constants and sums", "known_error": "In our tests of r²SCAN on insulators without moments, the highest optical frequency at Γ, without any longitudinal shift, was typically 1.3% from the measured one (91 crystals) and the entropy at 298 K 1.2% (62), with nine in ten within about 6 and 4%, but one soft polar mode was 30% too low."}, "notes": ["The force constants are from frozen waves at 8 distinct wavevectors, on a superlattice that is at least 13 Å across.", "The LO–TO splitting is from Born charges and ε∞ found by perturbation theory with r²SCAN.", "The optical frequencies at Γ are without the shift of the longitudinal modes.", "The sums over the modes are given whether or not the crystal survives to each temperature, and leave out anharmonicity and thermal expansion.", "An instability between the calculated wavevectors could be missed, as could a weak one to a uniform strain.", "The Debye temperature is that of a Debye spectrum with the same mean frequency, and can lie far from the usual one, which rests on the sound waves.", "The dispersion's lines are in the reciprocal axes of the conventional cell, and run from Γ up to the wave that doubles the primitive cell. A point with * is interpolated, which is least sure for the lowest branches, and can make a real mode imaginary. At ζ = 0 the longitudinal modes have their shift for that direction.", "Wavevectors q are in the reciprocal axes of the conventional cell.", "The values leave out spin–orbit coupling."], "caution": "The crystal's structure or ground state is in some doubt; see the notes after the results.", "structure": {"cell": {"a": 6.648, "b": 6.565, "c": 6.712, "beta": 113.97}, "sites": [["Ru", "4e", 0.2233, 0.0003, 0.2062], ["Sb", "4e", 0.3591, 0.1396, 0.618], ["Te", "4e", 0.1538, 0.635, 0.3201]], "relaxed_in": "r²SCAN", "starting_structure": "a calculated one from the Materials Project"}, "values": {"has_imaginary_modes": false, "highest_frequency_cm-1": 274, "optical_frequencies_at_gamma_cm-1": [83, 84, 110, 112, 114, 115, 130, 138, 143, 150, 152, 153, 155, 160, 168, 169, 178, 179, 182, 188, 195, 200, 201, 201, 203, 212, 216, 220, 220, 239, 240, 243, 253], "highest_longitudinal_frequency_at_gamma_cm-1": 274, "frequencies_at_zone_boundary_cm-1": {"q = (1/2, 0, 0)": [59, 68, 69, 73, 114, 115, 122, 123, 124, 125, 128, 136, 138, 138, 142, 147, 158, 158, 167, 174, 183, 183, 185, 195, 205, 207, 213, 215, 217, 220, 226, 231, 232, 252, 256, 257], "q = (0, 0, 1/2)": [64, 64, 71, 71, 113, 113, 123, 123, 127, 127, 130, 130, 136, 136, 148, 148, 160, 160, 172, 172, 180, 180, 190, 190, 208, 208, 215, 215, 216, 216, 227, 227, 242, 242, 259, 259], "q = (0, 1/2, 0)": [67, 67, 79, 79, 101, 101, 114, 114, 128, 128, 136, 136, 140, 140, 142, 142, 152, 152, 175, 175, 184, 184, 190, 190, 203, 203, 211, 211, 224, 224, 225, 225, 238, 238, 256, 256], "q = (1/2, 0, 1/2)": [82, 82, 90, 90, 99, 99, 124, 124, 129, 129, 131, 131, 137, 137, 145, 145, 157, 157, 164, 164, 177, 177, 195, 195, 202, 202, 212, 212, 220, 220, 222, 222, 240, 240, 263, 263], "q = (1/2, 1/2, 1/2)": [85, 85, 96, 96, 102, 102, 104, 104, 124, 124, 134, 134, 148, 148, 153, 153, 159, 159, 170, 170, 174, 174, 191, 191, 202, 202, 213, 213, 225, 225, 225, 225, 240, 240, 258, 258], "q = (0, 1/2, 1/2)": [88, 88, 93, 93, 108, 108, 109, 109, 121, 121, 126, 126, 143, 143, 146, 146, 163, 163, 165, 165, 177, 177, 193, 193, 214, 214, 217, 217, 222, 222, 227, 227, 245, 245, 253, 253], "q = (1/2, 1/2, 0)": [90, 90, 92, 92, 105, 105, 110, 110, 121, 121, 132, 132, 135, 135, 151, 151, 161, 161, 163, 163, 178, 178, 191, 191, 213, 213, 219, 219, 222, 222, 231, 231, 235, 235, 257, 257]}, "dispersion_cm-1": {"(ζ, 0, 0)": {"ζ = 0": [0, 0, 0, 83, 84, 110, 112, 114, 115, 130, 138, 144, 150, 152, 153, 155, 160, 168, 169, 179, 179, 182, 188, 195, 200, 201, 202, 203, 216, 220, 220, 235, 239, 240, 253, 266], "ζ = 1/4*": [35, 39, 68, 82, 86, 108, 113, 116, 122, 129, 138, 138, 141, 148, 152, 157, 160, 163, 168, 172, 178, 184, 187, 196, 202, 203, 206, 210, 219, 219, 222, 232, 236, 247, 255, 262], "ζ = 1/2": [59, 68, 69, 73, 114, 115, 122, 123, 124, 125, 128, 136, 138, 138, 142, 147, 158, 158, 167, 174, 183, 183, 185, 195, 205, 207, 213, 215, 217, 220, 226, 231, 232, 252, 256, 257]}, "(0, ζ, 0)": {"ζ = 0": [0, 0, 0, 83, 84, 111, 112, 114, 118, 130, 138, 143, 150, 152, 153, 155, 160, 169, 170, 178, 179, 182, 188, 195, 200, 201, 203, 212, 214, 216, 220, 220, 239, 240, 243, 273], "ζ = 1/4*": [34, 44, 67, 89, 91, 97, 107, 115, 118, 133, 138, 141, 141, 144, 149, 152, 161, 169, 173, 175, 175, 183, 188, 193, 198, 206, 206, 211, 219, 221, 223, 223, 238, 239, 245, 268], "ζ = 1/2": [67, 67, 79, 79, 101, 101, 114, 114, 128, 128, 136, 136, 140, 140, 142, 142, 152, 152, 175, 175, 184, 184, 190, 190, 203, 203, 211, 211, 224, 224, 225, 225, 238, 238, 256, 256]}, "(0, 0, ζ)": {"ζ = 0": [0, 0, 0, 83, 84, 110, 112, 114, 115, 130, 138, 144, 150, 152, 153, 158, 160, 168, 169, 179, 180, 182, 188, 195, 200, 201, 201, 203, 216, 220, 220, 230, 239, 240, 253, 269], "ζ = 1/4*": [37, 40, 68, 80, 85, 109, 113, 115, 121, 129, 138, 138, 142, 148, 155, 156, 163, 164, 170, 173, 175, 185, 185, 195, 202, 207, 208, 208, 218, 218, 221, 234, 237, 241, 254, 266], "ζ = 1/2": [64, 64, 71, 71, 113, 113, 123, 123, 127, 127, 130, 130, 136, 136, 148, 148, 160, 160, 172, 172, 180, 180, 190, 190, 208, 208, 215, 215, 216, 216, 227, 227, 242, 242, 259, 259]}}, "density_of_states": {"bin_width_cm-1": 20, "percent_of_modes": [0, 0, 1, 3, 9, 9, 13, 12, 12, 8, 13, 12, 6, 2]}, "mean_frequency_cm-1": 166, "mean_frequency_by_element_cm-1": {"Ru": 198, "Sb": 144, "Te": 155}, "debye_temperature_of_the_mean_frequency_K": 318, "widest_gap_cm-1": 0, "zero_point_energy_meV_per_atom": 30.8, "vibrational_free_energy_meV_per_atom": {"50 K": 30, "100 K": 27, "200 K": 9, "298 K": -20, "600 K": -152, "1000 K": -386}, "vibrational_entropy_J_per_K_mol_atoms": {"50 K": 2.6, "100 K": 10.3, "200 K": 23.7, "298 K": 32.8, "600 K": 49.7, "1000 K": 62.3}, "isochoric_heat_capacity_J_per_K_mol_atoms": {"50 K": 6.4, "100 K": 15.8, "200 K": 22.0, "298 K": 23.5, "600 K": 24.6, "1000 K": 24.8}, "isochoric_specific_heat_at_298_K_J_per_g_K": 0.202, "mean_on_site_force_constant_N_per_m": {"Ru": 249, "Sb": 161, "Te": 202}, "rms_displacement_along_one_axis_at_298_K_Å": {"Ru": 0.057, "Sb": 0.065, "Te": 0.062}, "rms_displacement_along_one_axis_at_0_K_Å": {"Ru": 0.031, "Sb": 0.033, "Te": 0.031}, "rms_displacement_by_axis_at_298_K_Å": {"Ru": {"a": 0.057, "b": 0.056, "c": 0.056}, "Sb": {"a": 0.066, "b": 0.064, "c": 0.067}, "Te": {"a": 0.062, "b": 0.061, "c": 0.061}}}, "ground_state": {"method": "r²SCAN", "program": "dft", "energy_above_hull_meV_per_atom": 18, "magnetic_order": "none"}, "notes_on_the_results": {"notes": ["The zone's boundary is listed only where a wave doubles the cell. The softest mode there has 46% of its kinetic energy on Te, 30% on Sb and 25% on Ru, and moves the atoms mostly along c. Te moves furthest.", "The spectrum has no gap wider than 6 cm⁻¹.", "The remaining notes are on the crystal's structure and ground state.", "The crystal lies 18 meV per atom above another structure of this formula, one from our own calculations in space group P2_1/c too but with its atoms arranged differently.", "Without spin–orbit coupling, a narrow gap in r²SCAN of a compound of Sb, Te, Hg or Tl can be too wide as well as too narrow."]}, "run_times": {"this_property": ["r²SCAN single point, 82 runs: from 19 s (12 atoms, 256 k-points) to 3.1 min (24 atoms, 128 k-points) on 16 vCPUs, summing to 97 min.", "r²SCAN DFPT permittivity and Born charges with their ground state (12 atoms, 96 k-points, further k-points of its own for the field's response): 2.4 min on 16 vCPUs (AMD EPYC).", "phonopy, phonon spectrum and thermal properties from given force constants (12 atoms): 3 s on 4 vCPUs (AMD EPYC).", "phonopy, phonon density of states from given force constants (12 atoms): 2 s on 4 vCPUs (AMD EPYC).", "phonopy, phonon dispersion from given force constants (12 atoms): 1 s on 4 vCPUs (AMD EPYC).", "Together these used 27 vCPU-hours."]}}